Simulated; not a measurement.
{"material": "Re(0001) on ZnF₂(100) (rutile structure)", "family": "metal films on oxides and halides", "design": {"metal": "Re(0001)", "substrate": "ZnF2(100)"}, "interface": "Re(0001) on ZnF₂(100) (rutile structure)", "metal_structure": "hcp", "model": "A clean film on a clean face, at 0 K. It is strained to a common cell with at least six of its atoms to a layer, and never to a smaller one or a multiple of that, even where the two lattices match, so it usually meets the face at many different sites. The work of adhesion is the work to part them, or twice the metal's surface energy if that is less. The contact angle follows from it by the Young–Dupré equation.", "method": "r²SCAN+rVV10 with PAW at 450 eV, in the DFT code. The learned potential PET-MAD searched for the face's reconstruction and the film's placing, and DFT relaxed the lowest that it found, with the ceramic's lower half held and the film's outer layers rigid. There is no dipole correction. Each material's crystal and surface energy, and an insulator's band edges, were calculated once beforehand, and aren't among this design's timed runs.", "check_against_measurements": {"summary": "The work of adhesion was compared with published wetting, mostly read at second hand (Harding 1970, Ogino 1973, Li 1992, Gladkikh 2015, and others). Nearly all is of liquid drops, whose works were divided by 0.78, the median ratio of the liquids' measured tensions to the calculated surface energies. On 46 pairs, changes were 0.73 J/m² off, against 0.84 for predicting none, but changes of substrate alone were no better than predicting none, and Fe, Co and Ni on silica came out about 1 J/m² too low. So the least change is supported only for a change of metal. A single contact angle, fitted to all pairs, does better, at 0.60. Pairs that reacted in the laboratory were left out, though some are allowed here, such as Ti on MgO. The angle was not scored, and the height and the barrier are unchecked. Three pairs that were found later, on Y₂O₃ and BaTiO₃, were missed by 0.4 to 0.6 J/m², and leave those figures nearly as they are. Only 16 of the listed crystals were compared, so the rest are unchecked, as are films of Sb, Bi and compounds.", "properties": {"work of adhesion": {"bar": "missed, with an error in a change of 0.73 J/m² where at most 0.45 was allowed, and 73% of signs right where 80% were needed", "least_change_taken_as_resolved": "0.8 J/m²"}}, "failed": {"a work of adhesion's change between two substrates": "an error in a change of 0.68 J/m², against a bar of 0.45 and 0.60 for predicting no change"}}, "caution": "Some of these results are doubtful; see the notes after them.", "work_of_adhesion_J_per_m2": 0.89, "work_to_part_J_per_m2": 0.89, "work_to_part_before_sides_relax_J_per_m2": 2.42, "work_to_part_by_PET_MAD_J_per_m2": 0.68, "given_back_as_sides_relax_J_per_m2": {"film": 0.07, "ceramic": 1.46}, "contact_angle_degrees": 136, "metal_surface_energy_J_per_m2": 3.21, "ceramic_surface_energy_mean_of_both_faces_J_per_m2": 0.8, "first_layer_above_highest_ceramic_atom_angstrom": 1.69, "first_layer_to_nearest_ceramic_atom": {"Re–F": {"least_angstrom": 2.12, "mean_angstrom": 2.65, "film_atoms": 14, "film_atoms_near_the_least": 8, "near_means_within_angstrom": 0.35}, "Re–Zn": {"least_angstrom": 2.87, "mean_angstrom": 2.98, "film_atoms": 14, "film_atoms_near_the_least": 13, "near_means_within_angstrom": 0.35}}, "in_the_top_angstrom_of_a_cell_of_the_bare_face": "1 F and 1 Zn", "area_angstrom2": 87.6, "film_principal_strains": [-0.0177, -0.0289], "angle_as_laid_between_film_shortest_in_plane_bond_and_face_shortest_repeat_degrees": 0.0, "k_mesh": [5, 2, 1], "electron_barrier_with_HSE06_edges_eV": 1.98, "ceramic_HSE06_gap_on_its_mesh_eV": 6.19, "barrier_range_over_the_middle_atoms_eV": 0.41, "barrier_definition": "The bulk's HSE06 conduction edge, lined up on the electrostatic potential at the slab's middle atoms, less the slab's r²SCAN+rVV10 Fermi level. The range is the span of those atoms' line-ups. That span is between single sites of a thin, relaxed slab, and isn't the mean's error. In 173 test designs the innermost atoms alone moved the mean by at most about 0.25 eV.", "bulk_HSE06_and_r2SCAN_edges_seconds_on_16_CPUs": 20, "crystals": ["ZnF₂ is indexed in P42/mnm, with a = 4.683 Å, c = 3.118 Å, as DFT relaxed it. It started from the Crystallography Open Database's entry 2103615, which PET-MAD relaxed first."], "structure_relaxed_by_PET_MAD": {"cell_angstrom": [[-4.683, 0.0, 0.0], [0.0, -18.71, 0.0], [0.0, 0.0, 28.391]], "elements": ["F", "F", "F", "F", "F", "F", "Zn", "Zn", "Zn", "Zn", "Zn", "Zn", "F", "F", "F", "F", "F", "F", "F", "F", "F", "F", "F", "F", "Zn", "Zn", "Zn", "Zn", "Zn", "Zn", "F", "F", "F", "F", "F", "F", "F", "F", "F", "F", "F", "F", "Zn", "Zn", "Zn", "Zn", "Zn", "Zn", "F", "F", "F", "F", "F", "F", "F", "F", "F", "F", "F", "F", "Zn", "Zn", "Zn", "Zn", "Zn", "Zn", "F", "F", "F", "F", "F", "F", "Re", "Re", "Re", "Re", "Re", "Re", "Re", "Re", "Re", "Re", "Re", "Re", "Re", "Re", "Re", "Re", "Re", "Re", "Re", "Re", "Re", "Re", "Re", "Re", "Re", "Re", "Re", "Re", "Re", "Re", "Re", "Re", "Re", "Re", "Re", "Re", "Re", "Re", "Re", "Re", "Re", "Re", "Re", "Re", "Re", "Re", "Re", "Re", "Re", "Re", "Re", "Re", "Re", "Re", "Re", "Re"], "positions_angstrom": [[-2.964, -15.595, 5.5], [-2.964, -12.477, 5.5], [-2.964, -9.359, 5.5], [-2.964, -6.24, 5.5], [-2.964, -3.122, 5.5], [-2.964, -0.004, 5.5], [-2.39, -14.036, 6.48], [-2.39, -10.918, 6.48], [-2.39, -7.799, 6.48], [-2.39, -4.681, 6.48], [-2.39, -1.563, 6.48], [-2.39, -17.154, 6.48], [-1.305, -15.593, 7.346], [-1.305, -12.475, 7.346], [-1.305, -9.356, 7.346], [-1.305, -6.238, 7.346], [-1.305, -3.12, 7.346], [-1.305, -0.001, 7.346], [-3.711, -14.034, 7.964], [-3.711, -10.915, 7.964], [-3.711, -7.797, 7.964], [-3.711, -4.678, 7.964], [-3.711, -1.56, 7.964], [-3.711, -17.152, 7.964], [-0.002, -15.592, 8.852], [-0.002, -12.474, 8.852], [-0.002, -9.356, 8.852], [-0.002, -6.237, 8.852], [-0.002, -3.119, 8.852], [-0.002, -0.0, 8.852], [-0.923, -14.033, 9.776], [-0.923, -10.914, 9.776], [-0.923, -7.796, 9.776], [-0.923, -4.678, 9.776], [-0.923, -1.559, 9.776], [-0.923, -17.151, 9.776], [-3.331, -15.561, 10.4], [-3.257, -12.474, 10.402], [-3.257, -9.357, 10.402], [-3.333, -6.268, 10.402], [-3.34, -3.124, 10.381], [-3.342, 0.005, 10.382], [-2.314, -14.022, 11.264], [-2.315, -10.914, 11.286], [-2.314, -7.807, 11.262], [-2.344, -4.681, 11.171], [-2.332, -1.559, 11.168], [-2.344, -17.144, 11.171], [-1.281, -15.62, 11.949], [-1.46, -12.466, 12.365], [-1.458, -9.363, 12.366], [-1.281, -6.209, 11.944], [-1.302, -3.112, 11.957], [-1.304, -0.006, 11.954], [-3.837, -13.984, 12.811], [-3.936, -10.914, 12.67], [-3.829, -7.845, 12.815], [-3.694, -4.687, 12.794], [-3.679, -1.56, 12.764], [-3.699, -17.139, 12.794], [-0.048, -15.628, 13.563], [0.026, -12.449, 13.784], [0.03, -9.381, 13.785], [-0.046, -6.198, 13.55], [-0.028, -3.095, 13.512], [-0.027, -0.021, 13.504], [-1.672, -14.638, 14.155], [-2.206, -10.922, 14.548], [-1.658, -7.193, 14.157], [-1.367, -4.493, 14.08], [-1.334, -1.559, 14.044], [-1.373, -17.346, 14.081], [-3.812, -13.601, 16.209], [-6.154, -12.249, 16.218], [-3.793, -16.276, 16.252], [-6.161, -14.892, 16.188], [-3.767, -18.941, 16.253], [-6.145, -17.578, 16.158], [-3.767, -21.603, 16.252], [-6.131, -20.269, 16.15], [-3.792, -24.269, 16.252], [-6.142, -22.96, 16.159], [-3.812, -26.944, 16.211], [-6.159, -25.646, 16.19], [-3.818, -29.628, 16.054], [-6.153, -28.295, 16.212], [-4.59, -14.926, 18.398], [-6.917, -13.602, 18.363], [-4.598, -17.601, 18.384], [-6.912, -16.271, 18.359], [-4.597, -20.272, 18.386], [-6.912, -18.941, 18.375], [-4.597, -22.942, 18.384], [-6.912, -21.605, 18.376], [-4.589, -25.618, 18.398], [-6.911, -24.274, 18.358], [-4.589, -28.298, 18.334], [-6.917, -26.944, 18.364], [-4.588, -12.248, 18.337], [-6.941, -29.628, 18.381], [-3.798, -13.593, 20.666], [-6.139, -12.257, 20.666], [-3.798, -16.266, 20.666], [-6.139, -14.93, 20.666], [-3.798, -18.939, 20.666], [-6.139, -17.603, 20.666], [-3.798, -21.612, 20.666], [-6.139, -20.276, 20.666], [-3.798, -24.285, 20.666], [-6.139, -22.948, 20.666], [-3.798, -26.958, 20.666], [-6.139, -25.621, 20.666], [-3.798, -29.631, 20.666], [-6.139, -28.294, 20.666], [-4.578, -14.93, 22.891], [-6.92, -13.593, 22.891], [-4.578, -17.603, 22.891], [-6.92, -16.266, 22.891], [-4.578, -20.276, 22.891], [-6.92, -18.939, 22.891], [-4.578, -22.948, 22.891], [-6.92, -21.612, 22.891], [-4.578, -25.621, 22.891], [-6.92, -24.285, 22.891], [-4.578, -28.294, 22.891], [-6.92, -26.958, 22.891], [-4.578, -12.257, 22.891], [-6.92, -29.631, 22.891]]}, "structure_relaxed_by_DFT": {"cell_angstrom": [[-4.683, 0.0, 0.0], [0.0, -18.71, 0.0], [0.0, 0.0, 28.391]], "elements": ["F", "F", "F", "F", "F", "F", "Zn", "Zn", "Zn", "Zn", "Zn", "Zn", "F", "F", "F", "F", "F", "F", "F", "F", "F", "F", "F", "F", "Zn", "Zn", "Zn", "Zn", "Zn", "Zn", "F", "F", "F", "F", "F", "F", "F", "F", "F", "F", "F", "F", "Zn", "Zn", "Zn", "Zn", "Zn", "Zn", "F", "F", "F", "F", "F", "F", "F", "F", "F", "F", "F", "F", "Zn", "Zn", "Zn", "Zn", "Zn", "Zn", "F", "F", "F", "F", "F", "F", "Re", "Re", "Re", "Re", "Re", "Re", "Re", "Re", "Re", "Re", "Re", "Re", "Re", "Re", "Re", "Re", "Re", "Re", "Re", "Re", "Re", "Re", "Re", "Re", "Re", "Re", "Re", "Re", "Re", "Re", "Re", "Re", "Re", "Re", "Re", "Re", "Re", "Re", "Re", "Re", "Re", "Re", "Re", "Re", "Re", "Re", "Re", "Re", "Re", "Re", "Re", "Re", "Re", "Re", "Re", "Re"], "positions_angstrom": [[-2.964, -15.595, 5.5], [-2.964, -12.477, 5.5], [-2.964, -9.359, 5.5], [-2.964, -6.24, 5.5], [-2.964, -3.122, 5.5], [-2.964, -0.004, 5.5], [-2.39, -14.036, 6.48], [-2.39, -10.918, 6.48], [-2.39, -7.799, 6.48], [-2.39, -4.681, 6.48], [-2.39, -1.563, 6.48], [-2.39, -17.154, 6.48], [-1.305, -15.593, 7.346], [-1.305, -12.475, 7.346], [-1.305, -9.356, 7.346], [-1.305, -6.238, 7.346], [-1.305, -3.12, 7.346], [-1.305, -0.001, 7.346], [-3.711, -14.034, 7.964], [-3.711, -10.915, 7.964], [-3.711, -7.797, 7.964], [-3.711, -4.678, 7.964], [-3.711, -1.56, 7.964], [-3.711, -17.152, 7.964], [-0.002, -15.592, 8.852], [-0.002, -12.474, 8.852], [-0.002, -9.356, 8.852], [-0.002, -6.237, 8.852], [-0.002, -3.119, 8.852], [-0.002, -0.0, 8.852], [-0.923, -14.033, 9.776], [-0.923, -10.914, 9.776], [-0.923, -7.796, 9.776], [-0.923, -4.678, 9.776], [-0.923, -1.559, 9.776], [-0.923, -17.151, 9.776], [-3.312, -15.571, 10.333], [-3.248, -12.48, 10.324], [-3.248, -9.352, 10.324], [-3.312, -6.261, 10.334], [-3.32, -3.124, 10.321], [-3.32, 0.002, 10.321], [-2.33, -14.032, 11.257], [-2.337, -10.916, 11.252], [-2.33, -7.8, 11.258], [-2.363, -4.678, 11.188], [-2.357, -1.561, 11.188], [-2.362, -17.154, 11.188], [-1.301, -15.62, 11.913], [-1.457, -12.459, 12.271], [-1.456, -9.374, 12.271], [-1.3, -6.212, 11.913], [-1.322, -3.113, 11.92], [-1.322, -0.01, 11.92], [-3.858, -14.009, 12.694], [-3.929, -10.917, 12.572], [-3.857, -7.826, 12.695], [-3.768, -4.687, 12.708], [-3.763, -1.562, 12.692], [-3.768, -17.147, 12.708], [-0.081, -15.633, 13.547], [0.034, -12.47, 13.692], [0.034, -9.365, 13.692], [-0.08, -6.201, 13.547], [-0.087, -3.102, 13.516], [-0.086, -0.022, 13.517], [-1.638, -14.505, 14.09], [-2.174, -10.918, 14.47], [-1.637, -7.329, 14.089], [-1.456, -4.535, 14.006], [-1.434, -1.562, 13.991], [-1.456, -17.3, 14.006], [-3.756, -13.611, 16.186], [-6.096, -12.255, 16.192], [-3.729, -16.291, 16.204], [-6.11, -14.881, 16.161], [-3.716, -18.952, 16.202], [-6.084, -17.577, 16.118], [-3.716, -21.594, 16.202], [-6.074, -20.273, 16.124], [-3.729, -24.255, 16.204], [-6.084, -22.969, 16.118], [-3.756, -26.935, 16.187], [-6.11, -25.666, 16.161], [-3.771, -29.628, 15.937], [-6.096, -28.291, 16.192], [-4.533, -14.932, 18.317], [-6.875, -13.597, 18.315], [-4.537, -17.605, 18.31], [-6.855, -16.267, 18.299], [-4.536, -20.273, 18.318], [-6.85, -18.938, 18.303], [-4.537, -22.942, 18.31], [-6.85, -21.608, 18.303], [-4.533, -25.614, 18.317], [-6.855, -24.28, 18.299], [-4.543, -28.298, 18.256], [-6.875, -26.95, 18.315], [-4.543, -12.248, 18.256], [-6.912, -29.628, 18.269], [-3.76, -13.591, 20.628], [-6.101, -12.254, 20.628], [-3.76, -16.264, 20.628], [-6.101, -14.927, 20.628], [-3.76, -18.937, 20.628], [-6.101, -17.6, 20.628], [-3.76, -21.61, 20.628], [-6.101, -20.273, 20.628], [-3.76, -24.282, 20.628], [-6.101, -22.946, 20.628], [-3.76, -26.955, 20.628], [-6.101, -25.619, 20.628], [-3.76, -29.628, 20.628], [-6.101, -28.292, 20.628], [-4.54, -14.927, 22.854], [-6.881, -13.591, 22.854], [-4.54, -17.6, 22.854], [-6.881, -16.264, 22.854], [-4.54, -20.273, 22.854], [-6.881, -18.937, 22.854], [-4.54, -22.946, 22.854], [-6.881, -21.61, 22.854], [-4.54, -25.619, 22.854], [-6.881, -24.282, 22.854], [-4.54, -28.292, 22.854], [-6.881, -26.955, 22.854], [-4.54, -12.254, 22.854], [-6.881, -29.628, 22.854]]}, "notes_on_the_results": {"warnings": ["This interface has reacted: the film has pulled 1 F out of place, breaking each one's shortest bond to the ceramic. So these works are not those of an intact interface."]}, "run_times": ["search of a film's placings with PET-MAD (128 atoms): 169 s on 16 vCPUs (AMD EPYC).", "r²SCAN+rVV10 relaxation of a slab, 5 runs (56 to 128 atoms): 36 to 667 s each on 16 vCPUs (AMD EPYC).", "r²SCAN+rVV10 levels of a slab (128 atoms): 106 s on 16 vCPUs (AMD EPYC)."]}